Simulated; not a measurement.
{"formula": "Cs2Sr2(CO3)3", "space_group": "I2_13", "property": "spin–orbit splittings at the band edges", "method": {"name": "r²SCAN with spin–orbit coupling", "program": "dft", "known_error": "In our tests on 11 semiconductors with no atom heavier than tellurium, r²SCAN's split-off energies were typically 5% under the measured ones (in Carrier and Wei, arXiv:cond-mat/0403409), while its gaps are usually too narrow, and its spin splittings have had only one test against measurement (Sakano et al., arXiv:1205.3005)."}, "notes": ["The bands, and so the gap, were made self-consistent with spin–orbit coupling, with no atom moved.", "Coordinates of k are in the reciprocal axes of the conventional cell.", "The remaining notes are on the crystal's structure and ground state.", "The gap in r²SCAN is typically 20 to 30% too narrow, by our tests."], "structure": {"cell": {"a": 10.058}, "sites": [["Cs", "8a", 0.305, 0.305, 0.305], ["Sr", "8a", 0.0468, 0.0468, 0.0468], ["C", "12b", 0.3448, 0, 0.25], ["O", "12b", 0.4732, 0, 0.25], ["O", "24c", -0.0037, 0.3612, 0.2818]], "relaxed_in": "r²SCAN", "starting_structure": "a calculated one from the Materials Project"}, "values": {"r²SCAN_gap_without_the_coupling_eV": 5.27, "r²SCAN_gap_with_the_coupling_eV": 5.27, "valence_top_at": "H", "conduction_bottom_at": "near k = (0.92, 0.04, 0.04)", "valence_spin_splitting_meV": 0, "conduction_spin_splitting_meV": 3}, "ground_state": {"method": "r²SCAN", "program": "dft", "energy_above_hull_meV_per_atom": 2, "magnetic_order": "none"}, "notes_on_the_results": {"notes": ["Without the coupling, neither edge is a threefold level that lies clear of the other bands, so no split-off energy is given.", "Spins at the valence edge: the band's two branches lie within 1 meV of each other. At H the level is fourfold, or nearly, so no one linear coefficient describes it.", "Spins at the conduction edge: the band's two branches lie 2.9 meV apart. The edge lies 0.064 Å⁻¹ from H, where time reversal makes them meet, and 10 meV lower than the band there. That is more than the splitting, so the edge has been moved by something else, and no linear coefficient describes it."]}, "run_times": {"this_property": ["r²SCAN+SOC single point with band energies (32 atoms, 3×3×3 k-mesh, with a search for the band edges over many further k-points): 60 s on 16 vCPUs (AMD EPYC)."]}}